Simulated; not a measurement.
{"formula": "Mg2HfTa3N6", "space_group": "C2/m", "property": "orbital make-up of the electronic states", "method": {"name": "r²SCAN, with Löwdin's projections of the states", "program": "our DFT code", "known_error": "In our tests on 61 crystals, our DFT code and VASP agreed within 0.05 eV on a centre and 1 point on a share nine times in ten, but another choice of orbitals often changes a share by 10 to 60% of itself, and typically moves a centre by 0.1 eV, or by 0.3 for an early metal's d and 0.7 for a metal's p."}, "notes": ["Our DFT code projects the states on free atoms' orbitals, made orthogonal by Löwdin's method, and our own script averages over energy, so counts and shares are approximate.", "A shell's centre is the mean energy of the middle 80% of its filled states, over all its element's atoms, and its marks are the means around their 10% and 90% points. Its count includes its share of the bonds, so a formally empty shell has one too.", "What a shell has below the lowest energy that is counted, as in the 2s bands of N, O and F, is left out, so its count can be short.", "Energies are from the Fermi level, and states are counted down to −12 eV. A shell may have gaps between its marks, so its centre is a mean and needn't be a level. Weight in a distant band can pull a mark far out, and the centre too.", "Densities of states are of both spins, and are converged to about 5%, except beside narrow peaks and in dips. Those at the Fermi level are averaged over about 0.1 eV, so beside a steep edge they take in its tail.", "The rest of the states lies in shells that aren't named, such as most elements' outer s, or in no orbital, as between the atoms. Most metals' empty p shells aren't projected on, so their neighbours' counts and shares take in part of that weight.", "These states are calculated without spin–orbit coupling, which would split Hf 5d and Ta 5d."], "values": {"filled_shells": {"Hf 5d": {"electrons_per_atom": 2.3, "centre_eV": -4.98, "lower_mark_eV": -7.7, "upper_mark_eV": -0.8}, "Ta 5d": {"electrons_per_atom": 3.2, "centre_eV": -4.37, "lower_mark_eV": -7.6, "upper_mark_eV": -0.4}, "N 2p": {"electrons_per_atom": 4.4, "centre_eV": -5.33, "lower_mark_eV": -7.5, "upper_mark_eV": -3.2}}, "states_at_the_fermi_level_per_eV_per_atom": 0.25, "mean_states_per_eV_per_atom_in_ranges_from_the_fermi_level": {"−1.5 to 0 eV": 0.23, "−0.3 to 0 eV": 0.29, "0 to 0.3 eV": 0.19, "0 to 1.5 eV": 0.23}, "shares_at_the_fermi_level_percent": {"Ta 5d": 67, "N 2p": 22, "Hf 5d": 7, "the rest": 4}, "states_at_the_fermi_level_per_eV_per_atom_of_its_element": {"Hf 5d": 0.21, "Ta 5d": 0.67, "N 2p": 0.11}}, "structure": {"cell": {"a": 5.312, "b": 9.213, "c": 5.467, "beta": 108.57}, "sites": [["Mg", "4g", 0, 0.3346, 0], ["Hf", "2a", 0, 0, 0], ["Ta", "2d", 0, 0.5, 0.5], ["Ta", "4h", 0, 0.1812, 0.5], ["N", "4i", 0.2486, 0, 0.7371], ["N", "8j", 0.2494, 0.1684, 0.2431]], "relaxed_in": "r²SCAN", "starting_structure": "a calculated one from the Alexandria database"}, "ground_state": {"method": "r²SCAN", "program": "our DFT code", "energy_above_hull_meV_per_atom": 110, "magnetic_order": "none"}, "notes_on_the_results": {"notes": ["Within 1.5 eV of the Fermi level the density of states, per eV and atom and averaged over about 0.1 eV, is highest (0.41) at +1.30 eV. Within 1.5 eV of the Fermi level it is lowest (0.069) at +0.65 eV."]}, "run_times": {"this_property": ["Our DFT code, r²SCAN single point with density of states (12 atoms, 448 k-points, 2,925-point k-mesh for the density of states): 65 s on 16 vCPUs (Intel Xeon)."]}}